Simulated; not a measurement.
{"guest": "B", "face": "Al₃Sc(111)", "about": "B in place of Sc, from the face inwards. That bears on whether it gathers at the face of a growing film of Al3Sc, or is buried in it. The face was cut from the crystal with a = 4.09 Å, with Al and Sc outermost.", "method": "Plane-wave PAW DFT in VASP 6.6.1, with its usual datasets at 450 eV. rev-vdW-DF2 made the structures, from the proposals of the learned potential PET-MAD. RPBE, BEEF-vdW and r²SCAN+rVV10 are single points on those, with all lengths scaled to each one's own lattice. The face is an ideal one, in a small cell with no other defect, and energies are electronic unless they say otherwise. The slab is Al54Sc18, 12.0 Å thick with its lowest 24 atoms held, in a cell of 0.87 nm² by 25.3 Å. Its k-mesh is 2×2 shifted for structures and 4×4 shifted for energies, which are extrapolated from a Gaussian smearing of 0.2 eV, and have a dipole correction. The slab's runs have no spin, and each state was tested for a magnet from one start in rev-vdW-DF2. Against rev-vdW-DF2's, lengths are +1.1% in RPBE, +0.1% in BEEF-vdW, -0.3% in r²SCAN+rVV10. The guest is counted from BH3 less 3/2 H2, in the gas, and the atom that it replaces from solid Sc, which needn't be in equilibrium with this compound.", "search": "One Sc atom was replaced in each of 3 of its planes. At each site, PET-MAD relaxed 32 starts up to 1.5 Å off the site, and DFT the lowest one or two that stayed within 2.4 Å of it and left the other atoms on theirs. Any structure in which whole planes of the film had slid was set aside, even if lower, since these values are for the unfaulted film. The guest may be lower between the atoms, on top of the face, or where a neighbour has filled the site, none of which is sought here, and nor is any barrier.", "known_errors": ["Our check against measurements, mostly quoted ones, had only lone atoms in pure metals, with no halogen and only two on a lattice site. It added the interstitials' zero-point energies. For the deepest H's energy against the enthalpy of solution in the bulk, in 14 cases (H), rev-vdW-DF2 was off by a mean 0.11 eV (24% of their mean size), and by 21% in the changes between them, which met our mark. The first figure is 42% in RPBE, 52% in BEEF-vdW and 23% in r²SCAN+rVV10. For the face's state against the deepest, beside the enthalpy of segregation, in 15 cases (C, S, Si and H), rev-vdW-DF2 was off by a mean 0.29 eV (23% of their mean size), and by 56% in the changes between them, which missed our mark. The first figure is 25% in RPBE, 25% in BEEF-vdW and 30% in r²SCAN+rVV10. Those on a lattice site were off by 0.70 eV (50%) and 0.75 eV (79%), against measurements that we had marked beforehand as weak.", "In random samples, the differences between a case's states and tops moved by a mean 0.01 eV (1% of their mean size) and at most 0.10 eV, in 174 cases, with two more k-points each way in rev-vdW-DF2. Lone atoms' formation energies then moved by a mean 0.01 eV (1% of their mean size) and at most 0.14 eV, in 171 cases. The Bader charges' grid wasn't tested.", "Our DFT code, a second code with its own datasets, differed on the energies between states and tops by a mean 0.02 eV (1% of their mean size) and at most 0.14 eV, in 122 cases, and in r²SCAN+rVV10 by a mean 0.02 eV (1% of their mean size) and at most 0.15 eV, in 122 cases. It didn't repeat the formation energies.", "On lattice sites, a larger slab moved those differences in rev-vdW-DF2 by a mean 0.11 eV (13% of their mean size) and at most 0.53 eV, in 18 cases, and the formation energies by a mean 0.09 eV (5% of their mean size) and at most 0.59 eV, in 20 cases.", "Between the atoms, a larger slab moved those differences in rev-vdW-DF2 by a mean 0.08 eV (4% of their mean size) and at most 0.37 eV, in 9 cases, and the formation energies by a mean 0.05 eV (4% of their mean size) and at most 0.20 eV, in 9 cases.", "With three times the starts, on the same potential, 1 of 119 states and 1 of 15 tops were new or over 0.05 eV lower."], "sites": [{"site_under_the_outermost_atoms_Å": 0.2, "the_guest_lies": "beside or over the vacancy, rather than in it", "formation_energy_eV": {"rev-vdW-DF2": 2.08, "RPBE": 2.34, "BEEF-vdW": 2.34, "r²SCAN+rVV10": 2.43, "range": "0.35 eV, 15% of their mean size", "signs": "agree"}, "energy_over_that_at_4.9_Å_eV": {"rev-vdW-DF2": -0.64, "RPBE": -0.53, "BEEF-vdW": -0.66, "r²SCAN+rVV10": -0.69, "range": "0.16 eV, 25% of their mean size", "signs": "agree"}, "in_rev-vdW-DF2": {"move_off_the_site_Å": 1.71, "height_over_the_clean_face's_outermost_atoms_Å": -1.01, "nearest_neighbours_Å": {"Al": [2.09, 2.09, 2.16, 2.16], "Sc": [2.46]}, "bader_charge_e": -2.71, "largest_move_of_a_film_atom_Å": 0.16, "it_and_its_neighbours_Å": "B 0.00 0.00 -1.01; Al -0.72 -1.72 -0.05; Al 1.84 -0.22 -0.04; Al -1.61 -0.08 -2.44; Al 0.89 1.36 -2.44; Sc 0.92 -1.59 -2.65"}}, {"site_under_the_outermost_atoms_Å": 2.6, "the_guest_lies": "beside or over the vacancy, rather than in it", "formation_energy_eV": {"rev-vdW-DF2": 2.29, "RPBE": 2.46, "BEEF-vdW": 2.55, "r²SCAN+rVV10": 2.65, "range": "0.36 eV, 14% of their mean size", "signs": "agree"}, "energy_over_that_at_4.9_Å_eV": {"rev-vdW-DF2": -0.43, "RPBE": -0.41, "BEEF-vdW": -0.45, "r²SCAN+rVV10": -0.48, "range": "0.07 eV, 16% of their mean size", "signs": "agree"}, "in_rev-vdW-DF2": {"move_off_the_site_Å": 1.83, "height_over_the_clean_face's_outermost_atoms_Å": -1.31, "nearest_neighbours_Å": {"Al": [2.18, 2.18, 2.23, 2.23, 2.28], "Sc": [2.36]}, "bader_charge_e": -2.83, "largest_move_of_a_film_atom_Å": 1.11, "it_and_its_neighbours_Å": "B 0.00 0.00 -1.31; Al 1.60 -0.58 0.06; Al -1.30 1.10 0.06; Al 0.68 -1.71 -2.56; Al -1.82 -0.27 -2.56; Al 1.11 1.93 -0.79; Sc -1.06 -1.84 -0.27"}}, {"site_under_the_outermost_atoms_Å": 4.9, "the_guest_lies": "beside or over the vacancy, rather than in it", "formation_energy_eV": {"rev-vdW-DF2": 2.72, "RPBE": 2.87, "BEEF-vdW": 3.0, "r²SCAN+rVV10": 3.12, "range": "0.40 eV, 14% of their mean size", "signs": "agree"}, "in_rev-vdW-DF2": {"move_off_the_site_Å": 1.71, "height_over_the_clean_face's_outermost_atoms_Å": -3.9, "nearest_neighbours_Å": {"Al": [2.11, 2.12, 2.12, 2.13], "Sc": [2.39]}, "bader_charge_e": -2.68, "largest_move_of_a_film_atom_Å": 0.12, "it_and_its_neighbours_Å": "B 0.00 0.00 -3.90; Al 1.57 0.23 -2.50; Al -0.99 -1.25 -2.50; Al 0.72 1.69 -4.98; Al -1.82 0.21 -4.97; Sc -1.00 1.71 -2.56"}}], "doubts": ["Some of these results are doubtful; see the notes after them."], "notes_on_the_results": {"doubts": ["The state at 0.2 Å isn't the lowest that was found. A structure with one of the film's atoms moved by over 1.5 Å lies 0.59 eV lower, in rev-vdW-DF2 on the structures' mesh, and such structures weren't sought for themselves."]}, "run_times": ["rev-vdW-DF2 single points on a crystal at several volumes in VASP, 2 runs (2 to 4 atoms): 396 to 442 s each on 16 vCPUs (AMD EPYC).", "RPBE single points on a crystal at several volumes in VASP, 2 runs (2 to 4 atoms): 30 to 56 s each on 16 vCPUs (AMD EPYC).", "BEEF-vdW single points on a crystal at several volumes in VASP, 2 runs (2 to 4 atoms): 408 to 589 s each on 16 vCPUs (AMD EPYC).", "r²SCAN+rVV10 single points on a crystal at several volumes in VASP, 2 runs (2 to 4 atoms): 170 to 231 s each on 16 vCPUs (AMD EPYC).", "a search with the learned potential PET-MAD, 4 runs (72 atoms): 60 to 118 s each on 16 vCPUs (AMD EPYC, Intel Xeon).", "rev-vdW-DF2 relaxation of a slab in VASP, with the learned potential PET-MAD choosing the steps, 9 runs (72 atoms): 329 to 978 s each on 16 vCPUs (AMD EPYC).", "rev-vdW-DF2 single point on a slab in VASP, with Bader's charges by critic2, 4 runs (72 atoms): 426 to 591 s each on 16 vCPUs (AMD EPYC, Intel Xeon).", "RPBE, BEEF-vdW and r²SCAN+rVV10 single points on a slab in VASP, 4 runs (72 atoms): 3,068 to 4,042 s each on 16 vCPUs (AMD EPYC, Intel Xeon).", "rev-vdW-DF2 test for spin in VASP, 4 runs (72 atoms): 769 to 4,673 s each on 16 vCPUs (AMD EPYC, Intel Xeon).", "rev-vdW-DF2 relaxation of a molecule, and its single points in four functionals, in VASP, 2 runs (2 to 4 atoms): 132 to 462 s each on 16 vCPUs (AMD EPYC)."]}